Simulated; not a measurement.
{"formula": "PrCr2B6", "space_group": "Immm", "property": "orbital make-up of the electronic states", "method": {"name": "r²SCAN, with Löwdin's projections of the states", "program": "our DFT code", "known_error": "In our tests on 61 crystals, our DFT code and VASP agreed within 0.05 eV on a centre and 1 point on a share nine times in ten, but another choice of orbitals often changes a share by 10 to 60% of itself, and typically moves a centre by 0.1 eV, or by 0.3 for an early metal's d and 0.7 for a metal's p."}, "notes": ["Our DFT code projects the states on free atoms' orbitals, made orthogonal by Löwdin's method, and our own script averages over energy, so counts and shares are approximate.", "A shell's centre is the mean energy of the middle 80% of its filled states, over all its element's atoms, and its marks are the means around their 10% and 90% points. Its count includes its share of the bonds, so a formally empty shell has one too.", "Energies are from the Fermi level, and states are counted down to −17 eV. A shell may have gaps between its marks, so its centre is a mean and needn't be a level. Weight in a distant band can pull a mark far out, and the centre too.", "Densities of states are of both spins, and are converged to about 5%, except beside narrow peaks and in dips. Those at the Fermi level are averaged over about 0.1 eV, so beside a steep edge they take in its tail.", "The rest of the states lies in shells that aren't named, such as most elements' outer s, or in no orbital, as between the atoms. Most metals' empty p shells aren't projected on, so their neighbours' counts and shares take in part of that weight.", "The d shell of Pr is wide enough to take in part of the neighbours' states, so its weight in the filled states and at the Fermi level can be too high.", "The remaining notes are on the crystal's structure and ground state.", "Pr is calculated as trivalent, with its 4f electrons held in the core, so their moment and levels are left out. Its PAW file is pslibrary's, regenerated with an added f projector that was set by agreement with VASP.", "r²SCAN puts the magnetic metals Cr, Fe and Co too low in energy beside many of their compounds, so one that has been made can seem unstable, most of all where that element is among its competing phases.", "r²SCAN can give a metal moments that are too large, or that the real one lacks, and can choose the wrong order."], "structure": {"cell": {"a": 3.126, "b": 6.643, "c": 8.335}, "sites": [["Pr", "2a", 0, 0, 0], ["Cr", "4j", 0.5, 0, 0.3453], ["B", "4h", 0, 0.1374, 0.5], ["B", "8l", 0, 0.2337, 0.3022]], "relaxed_in": "r²SCAN", "starting_structure": "a calculated one from the Materials Project"}, "values": {"filled_shells": {"Pr 5d": {"electrons_per_atom": 2.1, "centre_eV": -3.73, "lower_mark_eV": -9.8, "upper_mark_eV": -0.8}, "Cr 3d": {"electrons_per_atom": 5.0, "centre_eV": -2.85, "lower_mark_eV": -7.0, "upper_mark_eV": -0.5}, "B 2p": {"electrons_per_atom": 2.5, "centre_eV": -4.9, "lower_mark_eV": -9.6, "upper_mark_eV": -1.9}}, "states_at_the_fermi_level_per_eV_per_atom": 0.33, "mean_states_per_eV_per_atom_in_ranges_from_the_fermi_level": {"−1.5 to 0 eV": 0.32, "−0.3 to 0 eV": 0.31, "0 to 0.3 eV": 0.32, "0 to 1.5 eV": 0.41}, "shares_at_the_fermi_level_percent": {"Cr 3d": 69, "B 2p": 19, "Pr 5d": 9, "the rest": 3}, "states_at_the_fermi_level_per_eV_per_atom_of_its_element": {"Pr 5d": 0.26, "Cr 3d": 1.02, "B 2p": 0.092}}, "ground_state": {"method": "r²SCAN", "program": "our DFT code", "energy_above_hull_meV_per_atom": 27, "magnetic_order_without_4f_moments": "antiferromagnetic"}, "notes_on_the_results": {"notes": ["Within 1.5 eV of the Fermi level the density of states, per eV and atom and averaged over about 0.1 eV, is highest (0.53) at +0.80 eV. Within 1.5 eV of the Fermi level it is lowest (0.24) at −1.30 eV."]}, "run_times": {"this_property": ["Our DFT code, r²SCAN single point with density of states (18 atoms, 7×7×7 k-mesh, 2,028-point k-mesh for the density of states, spin-polarised): 55 s on 16 vCPUs (AMD EPYC)."]}}